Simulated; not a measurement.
{"formula": "CaLa3Co", "space_group": "C2/m", "property": "relaxed structure and formation energy", "method": {"name": "r²SCAN", "program": "dft", "known_error": "On alloys and other crystals with few anions or none in our tests, it missed measured formation enthalpies by 0.05 eV per atom and volumes by 1.5% on average. Its competing phases and elements may have used any of our builds. Put on one zero, their energies agreed within 0.13 meV per atom in nine of ten, but about one magnetic run in fifty ended in another state."}, "notes": ["A learned potential took the relaxation's first steps, and DFT finished it. No distortion of lower symmetry was looked for, except any that an order of spins or orbitals brings, so the crystal may be unstable against one.", "The hull is built from a list of measured and predicted phases of these elements, in the same method. Most of those were relaxed by a learned potential and then loosely by DFT, which in a few left the potential's cell as it was.", "In our tests the cohesive energies of 22 transition metals missed by 0.4 eV per atom on average, and a compound carries its elements' errors in proportion.", "The states at the Fermi level are averaged over about 0.1 eV.", "A label such as La1 counts that element's sites, in the structure's order.", "Our list of phases has no other structure of this formula, so none was compared.", "r²SCAN puts the magnetic metals Cr, Fe and Co too low in energy beside many of their compounds, so one that has been made can seem unstable, most of all where that element is among its competing phases. In our tests, the formation energies of CoSb, Co₂P, Zr₂Co, HfCo₂, FeGe, FeSi and Cr₃Si lay about 0.1 to 0.2 eV per atom above measured ones, but those of Pt's alloys with Cr or Fe (CrPt₃, FePt, FePt₃ and Fe₃Pt) lay about as far below."], "caution": "Some of these results are doubtful; see the notes after them.", "structure": {"cell": {"a": 12.487, "b": 5.968, "c": 10.622, "beta": 116.22}, "sites": [["Ca", "4i", 0.121, 0, 0.4325], ["La", "4i", 0.151, 0, 0.9551], ["La", "4i", 0.3823, 0, 0.3299], ["La", "4i", 0.3941, 0, 0.8192], ["Co", "4i", 0.3884, 0, 0.0908]], "relaxed_in": "r²SCAN", "before_relaxation": {"source": "a calculated one from the Alexandria database", "space_group": "C2/m", "cell": {"a": 12.497, "b": 5.745, "c": 10.806, "beta": 115.98}, "sites": [["Ca", "4i", 0.1235, 0, 0.4404], ["La", "4i", 0.1285, 0, 0.9362], ["La", "4i", 0.373, 0, 0.3127], ["La", "4i", 0.3812, 0, 0.8174], ["Co", "4i", 0.3804, 0, 0.0776]]}}, "values": {"formation_energy_eV_per_atom": 0.04, "energy_above_hull_meV_per_atom": 83, "cohesive_energy_eV_per_atom": 3.68, "band_gap_eV": 0.0, "states_at_fermi_level_per_eV_per_atom": 1.04, "unenhanced_sommerfeld_coefficient_mJ_per_K2_per_mol_of_atoms": 2.44, "density_g_per_cm3": 4.82, "volume_Å3_per_atom": 35.5, "magnetic_order": "ferromagnetic", "kind_of_order_is_decided_in_this_method": true, "net_moment_μB_per_formula_unit": 0.2, "dimensions_of_bonding": 3, "is_polar": false, "nearest_neighbours_Å": {"La–Co": 2.45, "Ca–La": 3.87}, "neighbours": {"Ca": "9 La at 3.87 to 4.02 Å and 3 Ca (1 at 3.88 and 2 at 4.15 Å)", "La1": "3 Co (1 at 2.66 and 2 at 3.03 Å), 10 La at 3.72 to 4.15 Å and 1 Ca at 4.02 Å", "La2": "1 Co at 2.57 Å, 3 La (1 at 3.51, 1 at 3.75 and 1 at 3.77 Å) and 5 Ca (1 at 3.87, 2 at 3.92 and 2 at 4.01 Å)", "La3": "2 Co at 2.45 and 2.92 Å (97° apart), 5 La at 3.57 to 4.02 Å and 3 Ca (2 at 3.95 and 1 at 4.02 Å)", "Co": "6 La at 2.45 to 3.03 Å [octahedron, uneven bonds, angles 81 to 98°]"}, "lowest_mixture_of_other_formulas": [{"formula": "La4Co", "space_group": "I4_1/amd", "share_of_atoms": 0.667, "formation_energy_eV_per_atom": -0.05, "structure_is_from": "Alexandria"}, {"formula": "Ca", "share_of_atoms": 0.2}, {"formula": "LaCo", "space_group": "P6_3/mmc", "share_of_atoms": 0.133, "formation_energy_eV_per_atom": -0.07, "structure_is_from": "our own calculations"}], "energy_above_that_mixture_meV_per_atom": 83}, "notes_on_the_results": {"notes": ["The formation energy is relative to fcc Ca, double hcp La and ferromagnetic fcc Co (lower in r²SCAN than its usual form).", "DFT often gives a metal weak moments that the real one lacks, so this one's may not be real."]}, "run_times": {"relaxation_and_ground_state": ["The learned potential PET-OMat, first guess at the structure, which DFT may not use (10 atoms): 8 s on 4 vCPUs (Intel Xeon).", "r²SCAN single point, 2 runs (10 atoms): 25 s (100 k-points, light settings) and 54 s (30 k-points, spin-polarised) on 4 vCPUs (Intel Xeon).", "r²SCAN single point, 10 runs (10 atoms, 100 k-points, spin-polarised, light settings): 19 to 79 s each on 16 vCPUs (Intel Xeon), summing to 6.7 min.", "r²SCAN relaxation, 5 runs (10 atoms): from 42 s (120 k-points, spin-polarised, 3 steps) to 3.9 min (120 k-points, spin-polarised, 16 steps) on 16 vCPUs, summing to 12 min.", "r²SCAN single point with band energies (10 atoms, 288 k-points, bands at 218 k-points, spin-polarised): 1.9 min on 16 vCPUs (Intel Xeon).", "Together these used 5.5 vCPU-hours."]}}